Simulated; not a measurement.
{"title": "The residual resistivity of amorphous Ru36Mo24N40", "composition, at.%": {"Ru": 35.7, "Mo": 24.3, "N": 40.0}, "series": ["The residual resistivity of amorphous Ru–Mo–N with Ru:Mo about 3:2", "The residual resistivity of amorphous Ru–Mo–N with about 40 at.% N"], "method": "The Kubo–Greenwood formula, summed by our own script on the levels and velocities of plane-wave PAW DFT in VASP 6.6.1, in r²SCAN, PBEsol and LDA, all on structures that PBEsol relaxed at 520 eV on 2×2×2 k-points. Each method has one self-consistent run on each cell, on 8 other inequivalent k-points, at 400 eV, with a Gaussian smearing of 0.1 eV and the PBE PAW datasets N, Mo and Ru. The runs have no spin, and no moments were tried. A periodic cell conducts perfectly by itself, so each one's conductivity, as a mean over directions, was summed with an added scattering rate η of 0.1 to 0.5 eV (a Lorentzian's half width), and fitted to 1/(ρ + aη) + cη. The result is the cells' mean ρ, and the extrapolation is our own. The atoms are at rest, so it leaves out phonons, as well as grain boundaries, surfaces, spin–orbit coupling and localisation beyond the cell.", "structures found by": "Three glasses of 140 atoms in a cube were quenched on the learned potential PET-MAD-XS, which has no spin, with every mass set to 40 u. Each random packing was held at 4200 K for 4 ps, cooled to 1260 K at a fixed volume, in 20 ps, and then further at zero pressure. The learned potential PET-MAD relaxed its atoms, and PBEsol then relaxed those and its volume. That is a far faster quench than any real one, and a deposited film may be less dense, differently ordered, partly crystalline or of several phases.", "our tests": "We haven't tested the size of the glass's cell, or the speed of its quench.", "lab check": "This method missed its lab check on glasses. r²SCAN (or PBEsol, for one with moments) was off by a factor of 1.5 on average, where our limit for passing is 1.35, against the measured resistivities of 14 amorphous alloys of transition metals with Si, Al or N. It was too low for 12 of them, and sevenfold too low for the richest in Si. It also put two of Ti with Si in the wrong order, among three pairs that differ only in composition. All were of two elements, only one had N, and none had Cu, Ru, Rh, Ir, B, C, O or two transition metals.", "doubts": ["Some of these results are doubtful; see the notes after them."], "results": {"r²SCAN": {"the residual resistivity, in µΩ·cm": 196, "the same from each cell alone, µΩ·cm": [184, 196, 207], "the same from η of 0.2 to 0.6 eV, µΩ·cm": 192, "states at the Fermi level, per eV and atom": 0.55}, "PBEsol": {"the residual resistivity, in µΩ·cm": 187, "the same from each cell alone, µΩ·cm": [178, 184, 197], "the same from η of 0.2 to 0.6 eV, µΩ·cm": 183, "states at the Fermi level, per eV and atom": 0.59}, "LDA": {"the residual resistivity, in µΩ·cm": 186, "the same from each cell alone, µΩ·cm": [177, 183, 197], "the same from η of 0.2 to 0.6 eV, µΩ·cm": 182, "states at the Fermi level, per eV and atom": 0.59}}, "the methods' range, as % of their mean": 5, "each element's rough share of the states at the Fermi level within the atoms' spheres, in r²SCAN, %": {"Ru": 61, "Mo": 32, "N": 7}, "the relaxed cells, in PBEsol": {"density, g/cm³": 9.02, "shortest and typical distance from an atom of the first element to the nearest of the second, Å": {"Mo–Mo": [2.52, 2.84], "Mo–Ru": [2.45, 2.67], "Mo–N": [1.86, 1.98], "Ru–Ru": [2.43, 2.59], "Ru–N": [1.86, 1.98], "N–N": [1.29, 2.64]}}, "the first cell": {"vectors, Å": [[11.905, 0.0, 0.0], [0.0, 11.905, 0.0], [0.0, 0.0, 11.905]], "atoms, Å": [["N", 5.28, 4.67, 6.82], ["N", 6.16, 7.4, 8.0], ["N", 3.7, 2.39, 1.4], ["N", 0.33, 4.05, 3.71], ["N", 10.51, 0.78, 5.42], ["N", 2.89, 5.24, 3.37], ["N", 8.77, 2.05, 7.91], ["N", 10.01, 5.7, 2.67], ["N", 7.45, 8.78, 10.93], ["N", 7.2, 4.21, 1.04], ["N", 7.34, 9.8, 8.48], ["N", 5.07, 11.84, 0.6], ["N", 8.0, 6.9, 0.9], ["N", 7.92, 0.76, 10.15], ["N", 2.32, 7.44, 0.25], ["N", 9.23, 11.38, 8.36], ["N", 3.99, 3.29, 4.96], ["N", 11.85, 9.9, 3.65], ["N", 0.07, 0.03, 8.78], ["N", 6.42, 5.21, 3.22], ["N", 9.71, 2.08, 2.84], ["N", 9.99, 10.12, 10.81], ["N", 3.73, 8.1, 6.88], ["N", 5.18, 5.78, 0.92], ["N", 1.24, 2.07, 5.86], ["N", 1.51, 2.04, 9.93], ["N", 5.02, 7.84, 3.81], ["N", 9.84, 7.03, 10.91], ["N", 3.45, 4.72, 9.95], ["N", 3.11, 2.45, 7.71], ["N", 9.5, 4.13, 9.99], ["N", 7.09, 5.79, 10.47], ["N", 7.72, 11.23, 0.09], ["N", 4.86, 10.19, 10.6], ["N", 10.37, 11.28, 2.09], ["N", 5.38, 1.48, 10.14], ["N", 3.77, 10.99, 8.32], ["N", 1.29, 0.37, 3.56], ["N", 7.31, 3.28, 4.63], ["N", 4.85, 0.61, 4.19], ["N", 0.7, 10.59, 6.51], ["N", 11.35, 1.61, 11.47], ["N", 9.8, 3.31, 6.01], ["N", 8.8, 7.54, 8.04], ["N", 0.01, 3.21, 7.99], ["N", 7.28, 0.98, 2.1], ["N", 7.62, 0.76, 5.27], ["N", 11.02, 9.21, 8.4], ["N", 8.13, 10.04, 3.38], ["N", 6.81, 3.68, 9.15], ["N", 9.58, 10.26, 5.84], ["N", 5.67, 10.04, 5.44], ["N", 6.08, 8.52, 1.49], ["N", 5.91, 0.84, 7.51], ["N", 2.56, 10.07, 2.47], ["N", 2.2, 4.72, 6.59], ["Mo", 8.13, 5.53, 2.22], ["Mo", 8.2, 2.59, 1.5], ["Mo", 3.15, 11.43, 3.97], ["Mo", 9.99, 3.76, 7.98], ["Mo", 8.93, 2.16, 4.67], ["Mo", 5.11, 6.67, 6.45], ["Mo", 0.88, 10.17, 8.6], ["Mo", 9.59, 6.69, 4.51], ["Mo", 3.7, 4.37, 7.95], ["Mo", 6.15, 7.25, 11.66], ["Mo", 5.87, 0.01, 5.73], ["Mo", 1.97, 3.73, 4.85], ["Mo", 11.63, 3.14, 10.04], ["Mo", 9.17, 9.46, 7.63], ["Mo", 8.28, 10.68, 10.06], ["Mo", 1.59, 8.73, 3.56], ["Mo", 5.09, 3.51, 10.27], ["Mo", 0.43, 0.36, 5.36], ["Mo", 0.55, 5.45, 0.19], ["Mo", 9.01, 0.13, 6.51], ["Mo", 6.18, 9.63, 3.61], ["Mo", 4.2, 1.05, 8.54], ["Mo", 7.07, 1.8, 8.73], ["Mo", 4.65, 6.06, 2.89], ["Mo", 5.28, 3.73, 0.87], ["Mo", 6.16, 10.05, 0.21], ["Mo", 5.92, 8.88, 9.48], ["Mo", 1.19, 1.58, 7.98], ["Mo", 8.23, 7.25, 9.88], ["Mo", 0.59, 10.99, 2.06], ["Mo", 6.72, 1.13, 11.72], ["Mo", 1.66, 7.82, 10.22], ["Mo", 3.61, 5.9, 11.65], ["Mo", 5.71, 4.24, 4.84], ["Ru", 4.08, 2.18, 3.33], ["Ru", 2.25, 6.67, 2.07], ["Ru", 3.73, 8.72, 11.38], ["Ru", 4.19, 6.85, 9.47], ["Ru", 2.65, 11.11, 6.75], ["Ru", 1.99, 1.39, 2.06], ["Ru", 10.43, 1.15, 8.59], ["Ru", 10.48, 1.07, 1.29], ["Ru", 3.27, 9.05, 8.5], ["Ru", 3.21, 1.66, 5.79], ["Ru", 4.02, 1.44, 11.55], ["Ru", 7.6, 7.01, 6.6], ["Ru", 1.17, 10.1, 11.49], ["Ru", 10.54, 9.86, 0.77], ["Ru", 11.24, 9.35, 5.36], ["Ru", 10.79, 5.73, 9.74], ["Ru", 11.89, 6.11, 3.08], ["Ru", 0.49, 8.07, 0.9], ["Ru", 3.94, 8.93, 5.06], ["Ru", 3.2, 11.16, 0.98], ["Ru", 2.25, 3.45, 11.08], ["Ru", 9.38, 1.8, 11.01], ["Ru", 10.1, 6.89, 0.93], ["Ru", 0.37, 5.06, 7.38], ["Ru", 0.4, 2.99, 0.83], ["Ru", 10.98, 8.51, 10.3], ["Ru", 5.67, 0.06, 2.45], ["Ru", 11.02, 4.54, 5.11], ["Ru", 0.01, 6.89, 5.62], ["Ru", 9.98, 6.28, 7.16], ["Ru", 3.16, 11.14, 10.23], ["Ru", 0.17, 7.55, 8.11], ["Ru", 2.46, 6.61, 4.73], ["Ru", 1.66, 8.77, 6.25], ["Ru", 8.58, 8.89, 4.88], ["Ru", 2.63, 3.98, 1.85], ["Ru", 4.14, 8.8, 2.2], ["Ru", 8.02, 8.28, 2.34], ["Ru", 8.4, 11.26, 1.93], ["Ru", 6.76, 6.84, 4.28], ["Ru", 10.61, 3.8, 2.56], ["Ru", 1.54, 0.81, 11.54], ["Ru", 7.64, 3.86, 10.97], ["Ru", 8.42, 4.69, 5.57], ["Ru", 1.49, 5.44, 9.62], ["Ru", 10.16, 4.28, 0.01], ["Ru", 11.18, 11.68, 10.69], ["Ru", 2.48, 6.56, 7.34], ["Ru", 10.77, 8.44, 2.96], ["Ru", 6.18, 5.44, 8.51]]}, "notes_on_the_results": {"doubts": ["Up to 2 of a cell's light atoms ended within 1.6 Å of another, and so are bonded to each other.", "A relaxation stopped early, with forces of up to 0.09 eV/Å and pressures of up to 0.4 GPa."]}, "run_times": ["melting and quenching, on the learned potential PET-MAD-XS, 3 runs (140 atoms): 1,374 to 1,853 s each on 4 vCPUs (AMD EPYC).", "relaxations with the learned potential PET-MAD, and not DFT, 3 runs (140 atoms): 39 to 47 s each on 4 vCPUs (AMD EPYC).", "PBEsol relaxation, in VASP, 12 runs (140 atoms): 338 to 3,832 s each on 32 vCPUs (AMD EPYC, Intel Xeon).", "r²SCAN single point with optical matrix elements, in VASP, 3 runs (140 atoms): 1,392 to 1,399 s each on 32 vCPUs (AMD EPYC, Intel Xeon).", "PBEsol single point with optical matrix elements, in VASP, 3 runs (140 atoms): 690 to 1,134 s each on 32 vCPUs (AMD EPYC, Intel Xeon).", "LDA single point with optical matrix elements, in VASP, 3 runs (140 atoms): 535 to 779 s each on 32 vCPUs (AMD EPYC)."]}